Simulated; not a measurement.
{"formula": "CuWO4", "space_group": "P-1", "property": "dielectric response", "method": {"name": "PBEsol+U (U = 7 eV on Cu and 6.2 eV on W) perturbation theory, at 0 K, in its magnetic order", "program": "dft", "known_error": "In our tests of PBEsol on magnetic insulators, nearly all with a U, the electronic permittivity was typically 17% above the measured one (17 crystals, whose mean errors ran from 5 to 40%), and the static one typically 15% off, mostly too high, and at worst by about 43% (19, many measured at room temperature)."}, "notes": ["The indices and the reflectance, at normal incidence, hold well below the gap and above the vibrations, and the polarisability is by Clausius and Mossotti's relation. A single permittivity is a mean over directions, and the single index and the reflectance follow from the mean electronic permittivity. The principal indices are listed lowest first, and the birefringence is their spread.", "Tensors have x along a and y in the plane of a and b, and a Born tensor is that of the atom at its site's listed position, with a row for each direction of the field. An element's sites are numbered in the structure's order.", "The listed frequencies are harmonic, at Γ and transverse, with each degenerate set given once. Stability away from Γ wasn't calculated.", "The values leave out spin–orbit coupling.", "The remaining notes are on the crystal's structure and ground state.", "r²SCAN can choose the wrong magnetic order, or give one to a crystal that really has none."], "caution": "The crystal's structure or ground state is in some doubt; see the notes after the results.", "structure": {"cell": {"a": 4.721, "b": 4.873, "c": 5.872, "alpha": 87.89, "beta": 82.12, "gamma": 87.03}, "sites": [["Cu", "2i", 0.0066, 0.2471, 0.3448], ["W", "2i", 0.4779, 0.2551, 0.8278], ["O", "2i", 0.2348, 0.9038, 0.3806], ["O", "2i", 0.249, 0.4298, 0.6492], ["O", "2i", 0.2836, 0.9482, 0.9104], ["O", "2i", 0.2852, 0.4295, 0.1202]], "relaxed_in": "r²SCAN", "starting_structure": "a measured one from the Crystallography Open Database"}, "values": {"static_permittivity": 17.2, "electronic_permittivity": 5.93, "ionic_permittivity": 11.3, "refractive_index": 2.44, "principal_refractive_indices": [2.179, 2.535, 2.573], "birefringence": 0.394, "reflectance_below_the_gap": 0.175, "electronic_polarisability_Å3_per_formula_unit": 9.91, "static_permittivity_tensor": [[14.7, -1.1, 1.9], [-1.1, 20.9, 1.0], [1.9, 1.0, 16.0]], "electronic_permittivity_tensor": [[5.79, -0.49, -0.73], [-0.49, 6.33, -0.41], [-0.73, -0.41, 5.67]], "born_charges_e": [{"site": "Cu", "mean": 2.62, "tensor": [[2.9, -0.22, -0.31], [-0.21, 2.48, -0.22], [-0.25, -0.34, 2.49]]}, {"site": "W", "mean": 6.58, "tensor": [[5.43, -0.55, -0.4], [-0.59, 7.97, -0.31], [-0.39, 0.1, 6.34]]}, {"site": "O1", "mean": -2.37, "tensor": [[-2.36, 0.94, 1.44], [1.05, -2.01, -0.55], [1.56, -0.72, -2.74]]}, {"site": "O2", "mean": -2.16, "tensor": [[-2.41, 1.21, -1.27], [1.31, -2.11, 0.77], [-1.26, 0.75, -1.96]]}, {"site": "O3", "mean": -2.25, "tensor": [[-1.63, -0.54, -0.14], [-0.66, -3.26, 1.18], [-0.13, 0.83, -1.84]]}, {"site": "O4", "mean": -2.42, "tensor": [[-1.92, -0.84, 0.67], [-0.9, -3.07, -0.87], [0.47, -0.62, -2.29]]}], "infrared_active_frequencies_cm-1": [107, 165, 220, 258, 267, 291, 331, 348, 409, 460, 527, 529, 655, 734, 871], "permittivity_that_each_adds": [2.59, 0.67, 1.16, 1.01, 0.87, 0.32, 0.43, 0.94, 0.05, 0.52, 0.44, 0.92, 0.66, 0.6, 0.11], "other_optical_frequencies_cm-1": [89, 117, 148, 178, 189, 219, 275, 292, 306, 359, 389, 400, 483, 543, 657, 719, 760, 890], "highest_polar_longitudinal_frequency_cm-1": 924}, "measured": ["Measured: electronic permittivity 4.5 (along c, fit to index dispersion from interference fringes).", "Measured: highest zone-centre phonon 905.9 cm⁻¹ (single crystal, Raman scattering).", "Measured: highest zone-centre phonon 906 cm⁻¹ (single crystal, Raman scattering)."], "ground_state": {"method": "r²SCAN", "program": "dft", "energy_above_hull_meV_per_atom": 4, "magnetic_order": "antiferromagnetic"}, "notes_on_the_results": {"notes": ["Perturbation theory here doesn't take r²SCAN with spin, so the crystal was relaxed again in PBEsol+U, with a U of 7 eV on Cu and 6.2 eV on W. These results are for that crystal, and the structure that is given is the one from which it began. The new cell is the same size, and its gap on the k-mesh is 1.88 eV.", "Of the 11.3 that the ions add to the mean permittivity, 2.59 comes from the vibration at 107 cm⁻¹ (kinetic energy 77% Cu and 14% W), 1.16 from that at 220 cm⁻¹ (58% O, 30% Cu and 12% W) and 1.01 from that at 258 cm⁻¹ (66% O and 30% Cu). The polar vibrations' mean frequency, weighted by what each adds and taken over inverse squares, is 185 cm⁻¹.", "The lowest optical vibration's kinetic energy is 50% Cu and 45% W, and the highest one's 96% O.", "The structure's symmetry forbids piezoelectricity.", "The remaining notes are on the crystal's structure and ground state.", "Without a U, the gap in r²SCAN of a compound with moments on an open d shell can be several times too narrow."]}, "run_times": {"this_property": ["PBEsol+U single point, 4 runs (24 atoms, spin-polarised): from 13 s (24 k-points, light settings) to 38 s (36 k-points) on 4 vCPUs (AMD EPYC), summing to 97 s.", "PBEsol+U single point (24 atoms, 150 k-points, spin-polarised): 19 s on 16 vCPUs (AMD EPYC).", "PBEsol+U search for the lowest filling of the orbitals, 2 runs (24 atoms, 12 k-points, spin-polarised, light settings): 12 to 32 s each on 4 vCPUs (AMD EPYC).", "PBEsol+U relaxation (24 atoms, 36 k-points, spin-polarised, 10 steps): 44 s on 16 vCPUs (AMD EPYC).", "PBEsol+U single point with band energies, 3 runs (24 atoms, 150 k-points, spin-polarised): from 22 s (bands at 53 k-points) to 41 s (bands at 156 k-points) on 16 vCPUs (AMD EPYC), summing to 87 s.", "PBEsol+U DFPT Γ-point phonons, permittivity and Born charges with their ground state (24 atoms, 60 k-points, 144-point k-mesh for the field's response in a reduced basis, spin-polarised): 31 min on 16 vCPUs (AMD EPYC).", "Together these used 9.0 vCPU-hours."]}}